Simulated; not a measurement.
{"formula": "AuNbSe2", "space_group": "P6_3/mmc", "property": "band gap", "method": {"name": "HSE06, without phonons or spin–orbit coupling, but for the values that name the coupling", "program": "dft", "known_error": "In our tests HSE06 closed several narrow gaps, of up to 0.3 eV, and an optical one of 0.75 eV. A zero can also be false where the real crystal has a lower symmetry."}, "notes": ["The calculation keeps the crystal's symmetry, so it could miss a gap that needs orbitals or charges to order, or atoms to pair."], "caution": "The crystal's structure or ground state is in some doubt; see the notes after the results.", "structure": {"cell": {"a": 3.486, "c": 16.28}, "sites": [["Au", "2a", 0, 0, 0], ["Nb", "2c", "1/3", "2/3", 0.25], ["Se", "4e", 0, 0, 0.1499]], "relaxed_in": "r²SCAN", "starting_structure": "a calculated one from the Alexandria database"}, "values": {"band_gap_eV": 0.0, "band_gap_with_spin_orbit_eV": 0.0}, "ground_state": {"method": "r²SCAN", "program": "dft", "energy_above_hull_meV_per_atom": 64, "band_gap_eV": 0.0, "band_gap_with_spin_orbit_eV": 0.0, "magnetic_order": "none"}, "notes_on_the_results": {"notes": ["The bands touch, cross or nearly do, so any gap is under 0.05 eV.", "The band edges aren't followed once the gap has closed, so how far the bands overlap or have crossed is unknown.", "When HSE06 is made self-consistent with spin–orbit coupling, any gap is still under 0.05 eV.", "The remaining notes are on the crystal's structure and ground state.", "The ground state's bands, in r²SCAN, touch or overlap only slightly, and that functional can close a real gap."]}, "run_times": {"this_property": ["HSE06 single point with band energies (8 atoms, 128 k-points, bands at 5 k-points): 30 s on 16 vCPUs (AMD EPYC).", "HSE06 single point (8 atoms, 128 k-points): 9 s on 16 vCPUs (AMD EPYC).", "HSE06+SOC single point with band energies (8 atoms, 128 k-points, bands at 3 k-points): 88 s on 32 vCPUs (AMD EPYC).", "Together these used 57 vCPU-minutes."]}}